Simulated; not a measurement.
{"series": "AlN with n B on cation sites, in a cell of 48 formula units, as a film at +1% strain", "what_changes": "the number n", "about": "These values are gathered from the members' own records, and the series may have further members that aren't given here. A pair of members is compared in the methods that have both. The methods disagree on it if two put it in opposite orders, each by more than any stated margin, and it's otherwise too close to tell if one is within that margin. Signs are counted likewise. A percentage is null where the mean size is within the margin. Agreement between methods doesn't show that they're right.", "quantities": [{"quantity": "the wurtzite phase's gap, in eV", "methods_and_checks": ["DFT, from structures that the learned potential PET-MAD proposed. Each semilocal functional has its own relaxations, and any other method is a single point on those of r²SCAN+rVV10. A film is a bulk cell, strained from its own composition's stress-free wurtzite phase. The gap counts a defect's level. The nearest checks against measurements follow. The HSE06 gap, against AlScN, AlBN, AlYN and ZnMgO films: 12% off on 13 values (mark 10%); the changes are 39% off; 7 of 8 go the right way. This missed our marks."], "members": [{"member": "n = 0 (Al48N48)", "r²SCAN+rVV10": 4.68, "r²SCAN": 4.69, "PBEsol": 3.91, "LDA": 4.21, "HSE06": 5.41, "G₀W₀@r²SCAN": 6.19}, {"member": "n = 2 (Al46B2N48)", "r²SCAN+rVV10": 4.71, "r²SCAN": 4.72, "PBEsol": 3.94, "LDA": 4.24, "HSE06": 5.46}, {"member": "n = 4 (Al44B4N48)", "r²SCAN+rVV10": 4.74, "r²SCAN": 4.75, "PBEsol": 3.97, "LDA": 4.26, "HSE06": 5.49}, {"member": "n = 8 (Al40B8N48)", "r²SCAN+rVV10": 4.82, "r²SCAN": 4.83, "PBEsol": 4.06, "LDA": 4.31, "HSE06": 5.59}], "agreement": {"margin": 0.03, "all methods": {"on_each_member's_sign": {"agree": 4, "disagree": 0}, "on_each_pair's_order": {"agree": 4, "disagree": 0, "too_close_to_tell": 2}}, "r²SCAN against r²SCAN+rVV10": {"on_each_member's_sign": {"agree": 4, "disagree": 0}, "on_each_pair's_order": {"agree": 4, "disagree": 0, "too_close_to_tell": 2}, "mean_difference": 0.01, "mean_absolute_difference_as_percent_of_the_mean_size": 0.2, "mean_absolute_difference_in_changes_between_members_as_percent_of_their_mean_size": 0.0}, "PBEsol against r²SCAN+rVV10": {"on_each_member's_sign": {"agree": 4, "disagree": 0}, "on_each_pair's_order": {"agree": 4, "disagree": 0, "too_close_to_tell": 2}, "mean_difference": -0.768, "mean_absolute_difference_as_percent_of_the_mean_size": 16.2, "mean_absolute_difference_in_changes_between_members_as_percent_of_their_mean_size": 6.7}, "LDA against r²SCAN+rVV10": {"on_each_member's_sign": {"agree": 4, "disagree": 0}, "on_each_pair's_order": {"agree": 4, "disagree": 0, "too_close_to_tell": 2}, "mean_difference": -0.483, "mean_absolute_difference_as_percent_of_the_mean_size": 10.2, "mean_absolute_difference_in_changes_between_members_as_percent_of_their_mean_size": 28.9}, "HSE06 against r²SCAN+rVV10": {"on_each_member's_sign": {"agree": 4, "disagree": 0}, "on_each_pair's_order": {"agree": 4, "disagree": 0, "too_close_to_tell": 2}, "mean_difference": 0.75, "mean_absolute_difference_as_percent_of_the_mean_size": 15.8, "mean_absolute_difference_in_changes_between_members_as_percent_of_their_mean_size": 26.7}}}, {"quantity": "the barrier to uniform reversal by the layered hexagonal structure, in meV per formula unit", "methods_and_checks": ["DFT, from structures that the learned potential PET-MAD proposed. Each semilocal functional has its own relaxations, and any other method is a single point on those of r²SCAN+rVV10. A film is a bulk cell, strained from its own composition's stress-free wurtzite phase. A barrier is its top over the starting state, so it leaves out the larger climb from any lower structure on the way. Barriers have no measured values. The nearest checks against measurements follow, for r²SCAN+rVV10. The steepest slope of a uniform reversal's energy against its polarisation, in stress-free cells, against alloy films' coercive fields: 4.0 times as large on 9 values (mark 50%). This missed our marks. In clamped AlScN it's 6 times. Films switch by nuclei and moving walls. That slope's relative changes, against those of coercive fields: the changes are 39% off; 12 of 14 go the right way. This met our marks."], "members": [{"member": "n = 0 (Al48N48)", "r²SCAN+rVV10": 356.3, "r²SCAN": 363.1, "PBEsol": 321.0, "LDA": 325.9, "HSE06": 353.6, "RPA@r²SCAN": 359.3}, {"member": "n = 2 (Al46B2N48)", "r²SCAN+rVV10": 358.2, "r²SCAN": 362.4, "PBEsol": 327.2, "LDA": 334.0, "HSE06": 355.1}, {"member": "n = 4 (Al44B4N48)", "r²SCAN+rVV10": 341.2, "r²SCAN": 343.4, "PBEsol": 315.7, "LDA": 324.6, "HSE06": 338.1}, {"member": "n = 8 (Al40B8N48)", "r²SCAN+rVV10": 326.9, "r²SCAN": 324.2, "PBEsol": 312.5, "LDA": 324.6, "HSE06": 324.5}], "agreement": {"margin": 2.0, "all methods": {"on_each_member's_sign": {"agree": 4, "disagree": 0}, "on_each_pair's_order": {"agree": 2, "disagree": 0, "too_close_to_tell": 4}}, "r²SCAN against r²SCAN+rVV10": {"on_each_member's_sign": {"agree": 4, "disagree": 0}, "on_each_pair's_order": {"agree": 5, "disagree": 0, "too_close_to_tell": 1}, "mean_difference": 2.62, "mean_absolute_difference_as_percent_of_the_mean_size": 1.2, "mean_absolute_difference_in_changes_between_members_as_percent_of_their_mean_size": 28.0}, "PBEsol against r²SCAN+rVV10": {"on_each_member's_sign": {"agree": 4, "disagree": 0}, "on_each_pair's_order": {"agree": 5, "disagree": 0, "too_close_to_tell": 1}, "mean_difference": -26.5, "mean_absolute_difference_as_percent_of_the_mean_size": 7.7, "mean_absolute_difference_in_changes_between_members_as_percent_of_their_mean_size": 62.6}, "LDA against r²SCAN+rVV10": {"on_each_member's_sign": {"agree": 4, "disagree": 0}, "on_each_pair's_order": {"agree": 2, "disagree": 0, "too_close_to_tell": 4}, "mean_difference": -18.4, "mean_absolute_difference_as_percent_of_the_mean_size": 5.3, "mean_absolute_difference_in_changes_between_members_as_percent_of_their_mean_size": 84.3}, "HSE06 against r²SCAN+rVV10": {"on_each_member's_sign": {"agree": 4, "disagree": 0}, "on_each_pair's_order": {"agree": 5, "disagree": 0, "too_close_to_tell": 1}, "mean_difference": -2.82, "mean_absolute_difference_as_percent_of_the_mean_size": 0.8, "mean_absolute_difference_in_changes_between_members_as_percent_of_their_mean_size": 2.3}}}, {"quantity": "the barrier on the lowest free path found, in meV per formula unit", "methods_and_checks": ["DFT, from structures that the learned potential PET-MAD proposed. Each semilocal functional has its own relaxations, and any other method is a single point on those of r²SCAN+rVV10. A film is a bulk cell, strained from its own composition's stress-free wurtzite phase. A barrier is its top over the starting state, so it leaves out the larger climb from any lower structure on the way. On a free path the rows of atoms needn't reverse in step, so its barrier depends on the cell's size. The main method is r²SCAN+rVV10. The other methods have only the saddle that is highest in the main one. Barriers have no measured values. The nearest checks against measurements follow, for r²SCAN+rVV10. The steepest slope of a uniform reversal's energy against its polarisation, in stress-free cells, against alloy films' coercive fields: 4.0 times as large on 9 values (mark 50%). This missed our marks. In clamped AlScN it's 6 times. Films switch by nuclei and moving walls. That slope's relative changes, against those of coercive fields: the changes are 39% off; 12 of 14 go the right way. This met our marks."], "members": [{"member": "n = 0 (Al48N48)", "r²SCAN+rVV10": 91.8, "r²SCAN": 88.4, "PBEsol": 89.2, "LDA": 92.5, "HSE06": 89.1}, {"member": "n = 2 (Al46B2N48)", "r²SCAN+rVV10": 83.4, "r²SCAN": 80.2, "PBEsol": 80.7, "LDA": 83.9, "HSE06": 80.5}, {"member": "n = 4 (Al44B4N48)", "r²SCAN+rVV10": 81.9, "r²SCAN": 78.3, "PBEsol": 80.2, "LDA": 83.6, "HSE06": 78.9}, {"member": "n = 8 (Al40B8N48)", "r²SCAN+rVV10": 77.4, "r²SCAN": 72.9, "PBEsol": 77.2, "LDA": 81.6, "HSE06": 73.9}], "agreement": {"margin": 2.0, "all methods": {"on_each_member's_sign": {"agree": 4, "disagree": 0}, "on_each_pair's_order": {"agree": 4, "disagree": 0, "too_close_to_tell": 2}}, "r²SCAN against r²SCAN+rVV10": {"on_each_member's_sign": {"agree": 4, "disagree": 0}, "on_each_pair's_order": {"agree": 5, "disagree": 0, "too_close_to_tell": 1}, "mean_difference": -3.68, "mean_absolute_difference_as_percent_of_the_mean_size": 4.4, "mean_absolute_difference_in_changes_between_members_as_percent_of_their_mean_size": 9.2}, "PBEsol against r²SCAN+rVV10": {"on_each_member's_sign": {"agree": 4, "disagree": 0}, "on_each_pair's_order": {"agree": 5, "disagree": 0, "too_close_to_tell": 1}, "mean_difference": -1.8, "mean_absolute_difference_as_percent_of_the_mean_size": 2.2, "mean_absolute_difference_in_changes_between_members_as_percent_of_their_mean_size": 18.8}, "LDA against r²SCAN+rVV10": {"on_each_member's_sign": {"agree": 4, "disagree": 0}, "on_each_pair's_order": {"agree": 4, "disagree": 0, "too_close_to_tell": 2}, "mean_difference": 1.77, "mean_absolute_difference_as_percent_of_the_mean_size": 2.1, "mean_absolute_difference_in_changes_between_members_as_percent_of_their_mean_size": 27.1}, "HSE06 against r²SCAN+rVV10": {"on_each_member's_sign": {"agree": 4, "disagree": 0}, "on_each_pair's_order": {"agree": 5, "disagree": 0, "too_close_to_tell": 1}, "mean_difference": -3.03, "mean_absolute_difference_as_percent_of_the_mean_size": 3.6, "mean_absolute_difference_in_changes_between_members_as_percent_of_their_mean_size": 5.6}}}, {"quantity": "the polarisation that reverses by the layered hexagonal structure, in μC/cm²", "methods_and_checks": ["DFT, from structures that the learned potential PET-MAD proposed. Each semilocal functional has its own relaxations, and any other method is a single point on those of r²SCAN+rVV10. A film is a bulk cell, strained from its own composition's stress-free wurtzite phase. The nearest checks against measurements follow, for r²SCAN+rVV10. The polarisation, against the remanent one of AlScN, AlBN, AlYN, AlGdN, GaScN and ZnMgO films: 7% off on 15 values (mark 10%); the changes are 37% off; 6 of 6 go the right way. This met our marks."], "members": [{"member": "n = 0 (Al48N48)", "r²SCAN+rVV10": 130.3, "r²SCAN": 130.0, "PBEsol": 128.9, "LDA": 131.0}, {"member": "n = 2 (Al46B2N48)", "r²SCAN+rVV10": 132.5, "r²SCAN": 132.2, "PBEsol": 131.1, "LDA": 133.1}, {"member": "n = 4 (Al44B4N48)", "r²SCAN+rVV10": 134.3, "r²SCAN": 134.1, "PBEsol": 132.8, "LDA": 134.9}, {"member": "n = 8 (Al40B8N48)", "r²SCAN+rVV10": 138.8, "r²SCAN": 138.6, "PBEsol": 137.4, "LDA": 139.6}], "agreement": {"margin": 0.3, "all methods": {"on_each_member's_sign": {"agree": 4, "disagree": 0}, "on_each_pair's_order": {"agree": 6, "disagree": 0}}, "r²SCAN against r²SCAN+rVV10": {"on_each_member's_sign": {"agree": 4, "disagree": 0}, "on_each_pair's_order": {"agree": 6, "disagree": 0}, "mean_difference": -0.25, "mean_absolute_difference_as_percent_of_the_mean_size": 0.2, "mean_absolute_difference_in_changes_between_members_as_percent_of_their_mean_size": 1.5}, "PBEsol against r²SCAN+rVV10": {"on_each_member's_sign": {"agree": 4, "disagree": 0}, "on_each_pair's_order": {"agree": 6, "disagree": 0}, "mean_difference": -1.43, "mean_absolute_difference_as_percent_of_the_mean_size": 1.1, "mean_absolute_difference_in_changes_between_members_as_percent_of_their_mean_size": 1.1}, "LDA against r²SCAN+rVV10": {"on_each_member's_sign": {"agree": 4, "disagree": 0}, "on_each_pair's_order": {"agree": 6, "disagree": 0}, "mean_difference": 0.675, "mean_absolute_difference_as_percent_of_the_mean_size": 0.5, "mean_absolute_difference_in_changes_between_members_as_percent_of_their_mean_size": 2.6}}}]}